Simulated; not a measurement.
{"formula": "Cu3ScTe4", "space_group": "P-43m", "property": "electric field gradients and quadrupole couplings", "method": {"name": "r²SCAN+rVV10", "program": "dft", "known_error": "In our tests on 74 crystals, 83 quadrupole couplings of various elements lay typically 10% from the measured ones, and within 25% four times in five, though small ones can be far off."}, "notes": ["The gradients are for atoms at rest. Vzz is the tensor's principal value of largest size. A coupling is the size of eQVzz/h, for the isotope's tabulated quadrupole moment Q (Stone, IAEA, INDC(NDS)-0833, 2021).", "Spin–orbit coupling is left out, which can move the gradients at and beside Te. In our tests it moved some heavy elements' by next to nothing, and Bi's in Bi₂Se₃ by over half."], "caution": "Some of these results are doubtful; see the notes after them.", "values": {"sites": {"Cu": {"Vzz_1e21_V_per_m2": -0.43, "asymmetry": 0.0, "Vzz_axis": "along ⟨100⟩", "isotope": "63Cu", "quadrupole_coupling_size_MHz": 2.27, "highest_NQR_line_MHz": 1.13}, "Sc": {"Vzz_1e21_V_per_m2": 0.0}, "Te": {"Vzz_1e21_V_per_m2": -21.6, "asymmetry": 0.0}}}, "structure": {"cell": {"a": 5.87}, "sites": [["Cu", "3c", 0, 0.5, 0.5], ["Sc", "1b", 0.5, 0.5, 0.5], ["Te", "4e", 0.2292, 0.2292, 0.2292]], "relaxed_in": "r²SCAN+rVV10", "starting_structure": "a calculated one from the Alexandria database"}, "ground_state": {"method": "r²SCAN+rVV10", "program": "dft", "energy_above_hull_meV_per_atom": 116, "magnetic_order": "none"}, "notes_on_the_results": {"notes": ["Among the atoms of Cu, Vzz lies along 3 different directions.", "By Löwdin's projections, Cu's d orbitals hold 9.73 electrons, and dxy + dx²−y² − (dxz + dyz)/2 − dz² is +0.01, with z along the axis of Vzz. These counts move charge from anions to cations, so they compare only between sites with like neighbours, and to about 0.03 electron. A positive imbalance makes Vzz more positive, but uneven p orbitals, which aren't counted, often outweigh it.", "At Te, a coarser mesh of k-points may change the gradient by up to a quarter, or by 0.04 × 10²¹ V/m² where it is small."]}, "run_times": {"this_property": ["r²SCAN+rVV10 single point with electric field gradients (8 atoms, 2,048 k-points): 14 s on 16 vCPUs (AMD EPYC).", "r²SCAN+rVV10 single point with electric field gradients (8 atoms, 11×11×11 k-mesh): 35 s on 4 vCPUs (Intel Xeon).", "r²SCAN+rVV10 single point (8 atoms, 500 k-points): 29 s on 4 vCPUs (Intel Xeon).", "Together these used 8.0 vCPU-minutes."]}}